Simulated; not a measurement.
{"formula": "CaCmV2O6", "space_group": "Pc", "property": "magnetic ground state among collinear orders", "method": {"name": "r²SCAN+U (U = 1 eV on V)", "program": "dft", "known_error": "On oxides and halides with a U in our tests, it told rightly whether a magnet has a net moment or is an antiferromagnet in 158 of 184, missed measured ordered moments by 0.3 μB on average, and gave an order to 10 of 11 that really have none."}, "notes": ["The moments are spins alone, and a site's is that within a sphere whose radius is about 0.4 of its atom's shortest bond.", "A label such as V1 counts that element's sites, in the structure's order.", "The values with spin–orbit coupling rest on a further run, with no atom moved and the spins started along c. All the others leave it out.", "Nearly all the compounds of Cm from which the hull is built are copies of like elements' compounds, so a missing competing phase is likelier than usual.", "The fillings of the 5f orbitals in these states weren't compared, so some of the difference between them may not be a coupling of the spins.", "In our tests on oxides, the gap in r²SCAN with a U missed measured ones by 0.5 eV on average, and was about as often too wide as too narrow."], "caution": "Some of these results are doubtful; see the notes after them.", "structure": {"cell": {"a": 5.372, "b": 5.501, "c": 9.287, "beta": 124.91}, "sites": [["Ca", "2a", 0, 0.2017, 0], ["Cm", "2a", 0.4742, 0.2998, 0.4988], ["V", "2a", 0.2378, 0.2484, 0.7499], ["V", "2a", 0.7376, 0.247, 0.2485], ["O", "2a", 0.0749, 0.0421, 0.2919], ["O", "2a", 0.4029, 0.4591, 0.2061], ["O", "2a", 0.4883, 0.0434, 0.7058], ["O", "2a", 0.5781, 0.2678, 0.0099], ["O", "2a", 0.8963, 0.2285, 0.4889], ["O", "2a", 0.9916, 0.4603, 0.7937]], "relaxed_in": "r²SCAN+U (U = 1 eV on V)", "starting_structure": "a guess, made by putting other elements into another crystal's structure, with its cell estimated from like compounds, by learned potentials and a fit to DFT's volumes"}, "values": {"magnetic_order": "ferrimagnetic", "kind_of_order_is_decided_in_this_method": true, "net_moment_μB_per_formula_unit": 4.0, "magnetisation_T": 0.41, "site_moments_μB": {"Cm": 6.39, "V1": -1.39, "V2": -0.9}, "with_spin_orbit": {"sizes_of_spin_moments_μB": {"Cm": 6.21, "V": {"from": 0.9, "to": 1.39}}, "net_spin_moment_μB_per_formula_unit": 3.83}, "without_it_on_the_same_k_points": {"sizes_of_spin_moments_μB": {"Cm": 6.39, "V": {"from": 0.9, "to": 1.39}}, "net_spin_moment_μB_per_formula_unit": 4.0}, "list_of_orders": [{"order": "the ground state's order (spins opposed in all of the Cm–V1 pairs at 3.14 Å, all at 3.25 Å, all at 3.55 Å, none of the V1–V2 pairs at 3.82 Å, none at 3.82 Å and none at 3.87 Å)", "energy_meV_per_magnetic_atom": -25}, {"order": "spins opposed in all of the Cm–V1 pairs at 3.14 Å, all at 3.25 Å, none at 3.55 Å, 2/3 of the V1–V2 pairs at 3.82 Å, none at 3.82 Å and none at 3.87 Å", "energy_meV_per_magnetic_atom": -18.8}, {"order": "spins opposed in all of the Cm–V1 pairs at 3.14 Å, none at 3.25 Å, all at 3.55 Å, 1/3 of the V1–V2 pairs at 3.82 Å, all at 3.82 Å and half at 3.87 Å", "energy_meV_per_magnetic_atom": -12.9}, {"order": "parallel spins", "energy_meV_per_magnetic_atom": 0}, {"order": "spins opposed in half of the Cm–V1 pairs at 3.14 Å, half at 3.25 Å, half at 3.55 Å, all of the V1–V2 pairs at 3.82 Å, all at 3.82 Å and all at 3.87 Å", "energy_meV_per_magnetic_atom": 23}]}, "ground_state": {"method": "r²SCAN+U", "program": "dft", "energy_above_hull_meV_per_atom": 0}, "notes_on_the_results": {"notes": ["By their coarse meshes of k-points, the list's energies can be several meV off.", "Spins are opposed in all of the Cm–V1 pairs at 3.13 Å and in all of the Cm–V2 pairs at 3.14 Å. The pairs that O bridges at over 140° are V–O–V at 3.80 to 3.87 Å (152 to 154°), all parallel; and Cm–O–Cm at 5.14 Å (161°) and 5.17 Å (161°), all parallel.", "This is the lowest state found from 44 collinear starts. The list's distances and energies, per Cm or V atom, are from rougher runs with fewer k-points, on the structure relaxed from parallel spins. With the two compared states relaxed and with the full k-points, this state lies 25 meV per Cm or V atom below parallel spins. The list leaves out further states, from −12.6 up.", "The electrons with a U may settle in several states, and this is the lowest that a search found in this cell."]}}